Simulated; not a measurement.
{"formula": "Sr2YBiO6", "space_group": "R-3", "property": "relaxed structure and formation energy", "method": {"name": "r²SCAN", "program": "dft", "known_error": "On oxides and halides in our tests, it missed measured formation enthalpies by 0.07 eV per atom and volumes by 1% on average. Its competing phases and elements may have used one too. Put on one zero, their energies agreed within 0.13 meV per atom in nine of ten, but about one magnetic run in fifty ended in another state."}, "notes": ["A learned potential took the relaxation's first steps, and DFT finished it. No distortion of lower symmetry was looked for, except any that an order of spins or orbitals brings, so the crystal may be unstable against one.", "The values with spin–orbit coupling rest on a further run, with no atom moved. All the others leave it out. In our tests on four compounds of Pb, formation energies lay 0.12 eV per atom below measured enthalpies on average without the coupling, and 0.03 below with it.", "The hull is built from a list of measured and predicted phases of these elements, in the same method. Most of those were relaxed by a learned potential and then loosely by DFT, which in a few left the potential's cell as it was.", "In our tests the cohesive energies of 22 transition metals missed by 0.4 eV per atom on average, and a compound carries its elements' errors in proportion.", "Without spin–orbit coupling, which lowers free atoms of Tl, Pb, Bi and Po, the cohesive energy is too high.", "Through its 9 O, Sr shares faces with 1 Y and 1 Bi, edges with 6 Sr, 3 Y and 3 Bi, and corners with 6 Sr. Through its 6 O, Y shares faces with 2 Sr, edges with 6 Sr, and corners with 6 Bi. Through its 6 O, Bi shares faces with 2 Sr, edges with 6 Sr, and corners with 6 Y.", "The gap in r²SCAN is typically 20 to 30% too narrow, by our tests."], "caution": "Some of these results are doubtful; see the notes after them.", "structure": {"cell": {"a": 5.992, "c": 14.419}, "sites": [["Sr", "6c", 0, 0, 0.2566], ["Y", "3a", 0, 0, 0], ["Bi", "3b", 0, 0, 0.5], ["O", "18f", 0.0164, 0.426, 0.2501]], "relaxed_in": "r²SCAN", "before_relaxation": {"source": "a calculated one from the Open Quantum Materials Database", "space_group": "R-3", "cell": {"a": 6.005, "c": 14.481}, "sites": [["Sr", "6c", 0, 0, 0.2588], ["Y", "3a", 0, 0, 0], ["Bi", "3b", 0, 0, 0.5], ["O", "18f", 0.0165, 0.4226, 0.2509]]}}, "values": {"formation_energy_eV_per_atom": -2.654, "energy_above_hull_meV_per_atom": 16, "cohesive_energy_eV_per_atom": 5.36, "band_gap_eV": 2.94, "gap_is_direct": false, "least_direct_gap_eV": 2.99, "density_g_per_cm3": 6.32, "volume_Å3_per_atom": 14.95, "magnetic_order": "none", "formation_energy_with_spin_orbit_eV_per_atom": -2.608, "band_gap_with_spin_orbit_eV": 2.97, "least_direct_gap_with_spin_orbit_eV": 3.02, "dimensions_of_bonding": 3, "is_polar": false, "nearest_neighbours_Å": {"Bi–O": 2.1, "Y–O": 2.23, "Sr–O": 2.51}, "neighbours": {"Sr": "9 O (3 at 2.51, 3 at 2.87 and 3 at 3.13 Å) [3 more O at 3.49 Å]", "Y": "6 O at 2.23 Å [YO₆ octahedron, angles 86 to 94°]", "Bi": "6 O at 2.10 Å [BiO₆ octahedron]", "O": "1 Bi at 2.10 Å, 1 Y at 2.23 Å and 3 Sr (1 at 2.51, 1 at 2.87 and 1 at 3.13 Å)"}, "shortest_distances_of_other_pairs_Å": {"Sr–Bi": 3.51, "Sr–Y": 3.63}, "lowest_mixture_of_other_formulas": [{"formula": "Sr4Bi2O9", "space_group": "P2_1/c", "share_of_atoms": 0.75, "formation_energy_eV_per_atom": -2.206, "structure_is_by_analogy": true}, {"formula": "Y2O3", "space_group": "Ia-3", "share_of_atoms": 0.25, "formation_energy_eV_per_atom": -3.871, "structure_is_from": "the Materials Project"}], "energy_above_that_mixture_meV_per_atom": -32}, "notes_on_the_results": {"notes": ["The formation energy is relative to fcc Sr (ferromagnetic in r²SCAN, unlike the real metal; the moments lower that metal by about 8 meV per Sr atom), hcp Y (ferromagnetic in r²SCAN, unlike the real metal; the moments lower that metal by about 40 meV per Y atom), rhombohedral Bi and O₂ molecules.", "The crystal lies 16 meV per atom above another structure of this formula, one built by analogy with a form of Sr₂DyBiO₆, in space group P2_1/c. That structure has a formation energy of −2.670 eV per atom and 14.8 Å³ per atom, and is listed with 20 atoms in its primitive cell. On its own mesh of k-points, that structure's gap is 2.8 eV in r²SCAN.", "No moments survive from a start with parallel spins.", "The band gap is indirect, from the zone-boundary point k = (0.5, 0, 0.5) to the zone-boundary point k = (0, 0.5, 1). The least direct gap lies at the zone-boundary point k = (0, 0.5, 1). Here k is in the reciprocal axes of the conventional cell."]}, "run_times": {"relaxation_and_ground_state": ["The learned potential PET-MAD, first guess at the structure, which DFT may not use (10 atoms): 12 s on 4 vCPUs (Intel Xeon).", "r²SCAN single point, 3 runs (10 atoms): from 6 s (50 k-points) to 13 s (7×7×7 k-mesh) on 4 vCPUs (AMD EPYC), summing to 27 s.", "r²SCAN relaxation (10 atoms, 4×4×4 k-mesh, 4 steps): 9 s on 4 vCPUs (AMD EPYC).", "r²SCAN single point with band energies, 2 runs (10 atoms, 4×4×4 k-mesh): 9 s (bands at 45 k-points) and 12 s (bands at 81 k-points) on 4 vCPUs (AMD EPYC).", "r²SCAN+SOC single point with band energies (10 atoms, 50 k-points, bands at 9 k-points): 13 s on 4 vCPUs (AMD EPYC).", "Together these used 5.5 vCPU-minutes."]}}